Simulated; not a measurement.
{"formula": "LiBa4Mo2N7", "space_group": "P2/c", "property": "spin–orbit splittings at the band edges", "method": {"name": "r²SCAN with spin–orbit coupling", "program": "dft", "known_error": "In our tests on 11 semiconductors with no atom heavier than tellurium, r²SCAN's split-off energies were typically 5% under the measured ones (in Carrier and Wei, arXiv:cond-mat/0403409), while its gaps are usually too narrow, and its spin splittings have had only one test against measurement (Sakano et al., arXiv:1205.3005)."}, "notes": ["The bands, and so the gap, were made self-consistent with spin–orbit coupling, with no atom moved.", "The crystal has an inversion, which with time reversal keeps every level twofold, so no band's spins are split.", "Coordinates of k are in the reciprocal axes of the conventional cell.", "The remaining notes are on the crystal's structure and ground state.", "The gap in r²SCAN is typically 20 to 30% too narrow, by our tests."], "structure": {"cell": {"a": 10.401, "b": 6.456, "c": 17.253, "beta": 117.31}, "sites": [["Li", "4g", 0.1352, 0.0367, 0.2604], ["Ba", "2e", 0, 0.5112, 0.25], ["Ba", "2f", 0.5, 0.8089, 0.25], ["Ba", "4g", 0.1972, 0.3511, 0.1208], ["Ba", "4g", 0.2408, 0.2202, 0.4843], ["Ba", "4g", 0.3465, 0.2717, 0.9251], ["Mo", "4g", 0.019, 0.1695, 0.5985], ["Mo", "4g", 0.4526, 0.2726, 0.3461], ["N", "2a", 0, 0, 0], ["N", "2f", 0.5, 0.2582, 0.25], ["N", "4g", 0.0682, 0.0268, 0.8473], ["N", "4g", 0.0743, 0.4217, 0.934], ["N", "4g", 0.2079, 0.2185, 0.6758], ["N", "4g", 0.2565, 0.3145, 0.307], ["N", "4g", 0.444, 0.4878, 0.0831], ["N", "4g", 0.4807, 0.0333, 0.0908]], "relaxed_in": "r²SCAN", "starting_structure": "a measured one from the Crystallography Open Database"}, "values": {"r²SCAN_gap_without_the_coupling_eV": 2.19, "r²SCAN_gap_with_the_coupling_eV": 2.19, "valence_top_at": "Γ", "conduction_bottom_at": "zone-boundary point k = (0, 0.5, 0)", "valence_spin_splitting_meV": 0, "valence_spin_splitting_coefficient_α_eV_Å": 0, "conduction_spin_splitting_meV": 0, "conduction_spin_splitting_coefficient_α_eV_Å": 0}, "ground_state": {"method": "r²SCAN", "program": "dft", "energy_above_hull_meV_per_atom": 0, "magnetic_order": "none"}, "notes_on_the_results": {"notes": ["Without the coupling, neither edge is a threefold level that lies clear of the other bands, so no split-off energy is given."]}, "run_times": {"this_property": ["r²SCAN+SOC single point with band energies (56 atoms, 12 k-points, with a search for the band edges over many further k-points): 3.6 min on 16 vCPUs (Intel Xeon)."]}}